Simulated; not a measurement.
{"formula": "La3Ru4P4", "space_group": "Immm", "property": "relaxed structure and formation energy", "method": {"name": "r²SCAN", "program": "dft", "known_error": "On compounds other than oxides and halides in our tests, it missed measured formation enthalpies by 0.06 eV per atom and volumes by 1.6% on average. Its competing phases and elements may have used any of our builds. Put on one zero, their energies agreed within 0.13 meV per atom in nine of ten, but about one magnetic run in fifty ended in another state."}, "notes": ["A learned potential took the relaxation's first steps, and DFT finished it. No distortion of lower symmetry was looked for, except any that an order of spins or orbitals brings, so the crystal may be unstable against one.", "The hull is built from a list of measured and predicted phases of these elements, in the same method. Most of those were relaxed by a learned potential and then loosely by DFT, which in a few left the potential's cell as it was.", "In our tests the cohesive energies of 22 transition metals missed by 0.4 eV per atom on average, and a compound carries its elements' errors in proportion.", "The states at the Fermi level are averaged over about 0.1 eV.", "A label such as La1 counts that element's sites, in the structure's order.", "The formation energy is relative to double hcp La, hcp Ru and black P (measured enthalpies usually start from red P or else from white P, which lies higher).", "Our list of phases has no other structure of this formula, so none was compared."], "values": {"formation_energy_eV_per_atom": -1.097, "energy_above_hull_meV_per_atom": 91, "cohesive_energy_eV_per_atom": 5.69, "band_gap_eV": 0.0, "states_at_fermi_level_per_eV_per_atom": 0.67, "unenhanced_sommerfeld_coefficient_mJ_per_K2_per_mol_of_atoms": 1.57, "density_g_per_cm3": 7.67, "volume_Å3_per_atom": 18.59, "magnetic_order": "none", "dimensions_of_bonding": 3, "is_polar": false, "nearest_neighbours_Å": {"Ru–P": 2.36, "La–P": 3.05}, "neighbours": {"La1": "8 P at 3.16 Å, 4 Ru at 3.17 Å and 8 La (4 at 4.01, 2 at 4.10 and 2 at 4.16 Å)", "La2": "6 P (2 at 3.05 and 4 at 3.23 Å), 8 Ru (4 at 3.10, 2 at 3.26 and 2 at 3.31 Å) and 6 La (2 at 4.01, 2 at 4.10 and 2 at 4.16 Å) [LaP₆ trigonal prism; 1 more P at 3.73 Å]", "Ru1": "4 P (2 at 2.37 and 2 at 2.39 Å), 4 Ru at 2.92 Å and 4 La (2 at 3.26 and 2 at 3.31 Å) [RuP₄ tetrahedron, angles 104 to 122°]", "Ru2": "3 P (2 at 2.36 and 1 at 2.42 Å) and 6 La (4 at 3.10 and 2 at 3.17 Å) [RuP₃ trigonal plane]", "P1": "2 Ru at 2.36 Å, 1 P at 2.44 Å and 6 La (2 at 3.05 and 4 at 3.16 Å)", "P2": "5 Ru (2 at 2.37, 2 at 2.39 and 1 at 2.42 Å) and 4 La at 3.23 Å"}, "lowest_mixture_of_other_formulas": [{"formula": "LaRu2P2", "space_group": "I4/mmm", "share_of_atoms": 0.455, "formation_energy_eV_per_atom": -1.155, "structure_is_from": "the Materials Project"}, {"formula": "LaP", "space_group": "Fm-3m", "share_of_atoms": 0.364, "formation_energy_eV_per_atom": -1.823, "structure_is_from": "the Materials Project"}, {"formula": "Ru", "share_of_atoms": 0.182}], "energy_above_that_mixture_meV_per_atom": 91}, "structure": {"cell": {"a": 4.095, "b": 4.165, "c": 23.98}, "sites": [["La", "2a", 0, 0, 0], ["La", "4j", 0.5, 0, 0.1435], ["Ru", "4i", 0, 0, 0.2493], ["Ru", "4j", 0.5, 0, 0.4004], ["P", "4i", 0, 0, 0.4491], ["P", "4j", 0.5, 0, 0.2993]], "relaxed_in": "r²SCAN", "before_relaxation": {"source": "a calculated one from the Open Quantum Materials Database", "space_group": "Immm", "cell": {"a": 4.121, "b": 4.152, "c": 24.021}, "sites": [["La", "2a", 0, 0, 0], ["La", "4j", 0.5, 0, 0.1438], ["Ru", "4i", 0, 0, 0.2492], ["Ru", "4j", 0.5, 0, 0.4014], ["P", "4i", 0, 0, 0.45], ["P", "4j", 0.5, 0, 0.3001]]}}, "notes_on_the_results": {"notes": ["Through its 8 P, La1 shares faces with 4 La, edges with 8 La and 4 Ru, and corners with 8 La and 8 Ru. Through its 6 P, La2 shares faces with 2 La, edges with 4 La and 8 Ru, and corners with 8 La (La–P–La 130 to 137°) and 8 Ru. Through its 4 P, Ru1 shares edges with 4 La and 4 Ru, and corners with 8 La and 8 Ru (Ru–P–Ru 119 to 122°). Through its 3 P, Ru2 shares edges with 6 La, and corners with 4 La and 6 Ru (Ru–P–Ru 119 to 121°).", "No lower state came from starting with parallel or opposed spins."]}, "run_times": {"relaxation_and_ground_state": ["The learned potential PET-MAD, first guess at the structure, which DFT may not use (11 atoms): 12 s on 4 vCPUs (AMD EPYC).", "r²SCAN single point, 8 runs (11 atoms): from 10 s (144 k-points, light settings) to 29 s (144 k-points, spin-polarised, light settings) on 4 vCPUs (AMD EPYC), summing to 2.6 min.", "r²SCAN single point, 4 runs (22 atoms, spin-polarised, light settings): from 17 s (72 k-points) to 20 s (100 k-points) on 16 vCPUs (AMD EPYC), summing to 75 s.", "r²SCAN relaxation (11 atoms, 200 k-points, 6 steps): 13 s on 16 vCPUs (AMD EPYC).", "r²SCAN single point with band energies (11 atoms, 240 k-points, bands at 186 k-points): 17 s on 16 vCPUs (AMD EPYC).", "Together these used 39 vCPU-minutes."]}}